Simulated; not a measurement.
{"property": "capture of carriers at a defect's level", "host": "monoclinic HfO₂", "formula": "HfO2", "space_group": "P2_1/c", "defect": "Nb on a site of Hf next to Zr on a site of Hf", "symbol": "Nb_Hf–Zr_Hf", "level": "(0/-1)", "series": ["Capture at the levels of Nb_Hf–Zr_Hf in monoclinic HfO₂", "Capture at the (0/-1) level of Nb_Hf in monoclinic HfO₂, alone and with a neighbouring defect", "Capture at the (0/-1) level of Zr_Hf in monoclinic HfO₂, alone and with a neighbouring defect"], "method": "Every value is calculated by DFT, and not measured, in our plane-wave PAW DFT code. Each is under its method's name: the screened hybrid HSE06; DD-r²SCAN, which is r²SCAN with a share of 1/ε∞ = 0.22 of unscreened exact exchange; the middle-range hybrid HISS; or plain r²SCAN, whose gap is too narrow. The cell has 144 sites, on r²SCAN's lattice, with one mean-value k-point and smooth cutoffs centred on 510 eV (HSE06 and HISS) and 540 eV (DD-r²SCAN and r²SCAN). Each charge's start came from a search of many sites, shapes and spins in r²SCAN and HSE06, on an earlier build. HSE06 relaxed those starts. To find two states that a downhill path joins, one charge's structure is then given the other charge and relaxed. Each method relaxed both states at those spins, and followed each along the line through the minima, with closed shells kept unpolarised. Lower electronic states were searched for at both minima's structures, and not at the other points. The points take a looser SCF tolerance than the default, which moved a test's energy by under 0.2 meV. Where the carrier leaves its orbital on the defect, the difference of the two curves is extended as a straight line. Levels have Kumagai and Oba's correction (Phys. Rev. B 89, 195205), and count from that method's own band edges. The ions beyond the cell are added, as a second vibration that a point charge displaces, to the relaxation energies, Huang–Rhys factors, light, barriers and cross-sections. Cross-sections follow Alkauskas, Yan and Van de Walle (Phys. Rev. B 90, 075202), on each method's anharmonic curves. All take HSE06's electron–phonon coupling with the bands within 26 meV of the edge, uncorrected for the cell's charge, and a point charge's Sommerfeld factor at HSE06's harmonic mean mass. That analysis is by our own code. There is no spin–orbit coupling, dispersion term, vibrational entropy or narrowing of the gap by vibrations.", "lab_check": {"result": "This kind missed most of the marks that were set before it was compared with measurements. Only its levels passed. The figures are HSE06's, mostly for Si, Ge and GaN, and no gate oxide or silicon nitride was checked.", "levels": "Passed in HSE06 and DD-r²SCAN, and missed in the other two. 55 of 57 were found, and missed by 0.13 eV on average (10% of the gap), and by up to 0.67. DD-r²SCAN's missed by 0.13, HISS's by 0.18 and r²SCAN's by 0.28. Differences within a host missed by 0.14 eV, which is 90% of their mean size, though those over 0.2 eV had the right sign in 93% of pairs. The only three in oxides (Ga₂O₃ and ZnO) were all about 0.4 eV too shallow (34 to 71% of their depth). HSE06's gaps of GaN and AlN are 8% too narrow, and the other hybrids' 5 to 16% too wide. Oxides' gaps may be further off.", "relaxation_energies": "Missed. 20 were too large by 0.17 eV on average (53% of the measured mean), as an offset and not a factor, and the other hybrids' were larger still. In GaN about 0.07 eV of that comes from how the measured ones are defined. Changes within a host were good to 28%, and those over 0.1 eV had the right sign in 96% of pairs. Ten phonon energies were 37% too low, largely as they leave out the ions beyond the cell.", "light": "Missed. All 16 energies were too low, by 0.45 eV on average (17%; DD-r²SCAN's missed by 12% and HISS's by 11%) and by up to 1.3 in ZnO, though changes over 0.2 eV within a host all had the right sign. Ten widths in GaN were within 11% on average, but their order was unreliable.", "cross_sections": "Missed badly. 30 of 44 got a value. The 16 that release under three times their relaxation energy were off by a median factor of 10, and by up to 10⁵. The other 14 were off by a median factor of about 6,000, and by up to 10¹⁰ or more, nearly all too low, as were all 7 at attractive centres.", "barriers": "Missed. The cross-sections' own had a value for only 11, which missed by 0.02 eV on average, or as much as their size. Of the 16 classical barriers on the curves, 8 were under 0.1 eV, and the rest were 0.12 to 2.3 eV. So a high barrier or a small cross-section here doesn't show that the real capture is slow."}, "known_error": "A random sample, of 69 levels of 25 defects, was repeated in HSE06 in a cell about twice as large, at one k-point. In gaps over 2 eV the levels moved by 0.3% of the gap on average, the relaxation energies by 1.5% of their mean and the barriers by 5% of theirs. In narrower gaps those were 1.3%, 7% and 27%, the last mostly in a few cases. Cross-sections typically moved under twofold, but at worst by over 10⁵ (in Ge). By the later, fuller set of those repeats, about one in nine distances between the minima, and one in seven Huang–Rhys factors, moved by 10% or more. Searching 26 crossings in all coordinates changed their barriers by about 20% of their mean, and lowered 5 by over 0.1 eV. In a small cell, VASP's HSE06 repeated 172 sums of the two relaxation energies to 0.3% of their mean in the wider gaps, and to 0.5% in the narrower. In one more it ended in another electronic state, and was 55% higher. A barrier that rests on an extended curve is rough. Searching 61 defects again, with three times the random moves, found a lower state at 7 of their 183 stable charges (4%).", "definitions": "Q is the mass-weighted distance along the straight line from the higher charge's minimum (x = 0) to the lower's (x = 1). A charge's relaxation energy is its energy at the other's structure above its own minimum. Its phonon energy is from the cell's curvature along Q about that minimum, and its Huang–Rhys factor counts the phonons in its relaxation. A barrier on the curves is the least classical energy at which the two states meet, with the carrier at its band's edge. Tunnelling or a crossing off the line can make a real activation energy far lower, and a repulsive centre's field adds to it. Marcus's is (released − λ)²/4λ, for the mean relaxation energy λ, where the two are within twofold. A capture is inverted if it releases more than the final charge's relaxation energy. Light's energies are vertical ones, between the level and that band's edge. They're given where they lie in the gap and both charges keep the carrier on the defect, and don't show that it glows. A width is at half height, for a Gaussian. It takes one vibration along the line for all those in the cell, and so is narrower than they would give wherever soft and stiff ones both take part. A cross-section is for direct capture by many phonons alone, into one final structure, and is the coefficient over √(3kT/m), with the density-of-states mass. It leaves out capture through excited or hydrogen-like states, other vibrations, Auger capture and light, so a real one can be far larger. The carrier is taken to be in its band, though many oxides trap holes by themselves. A host's atom between the sites, with an empty site beside it, has sometimes just swung aside by about 1 Å, with its bonds whole. A small v is a vacancy.", "notes_with_values_in_HSE06_unless_they_name_another_method": ["In this host HSE06 traps a hole with no defect, about 0.11 eV from its band's edge. So a defect binds one only by as much as its level is deeper than that."], "band_gap_eV": {"HSE06": 5.72, "DD-r²SCAN": 6.58, "HISS": 6.58, "r²SCAN": 4.59}, "level_above_valence_band_eV": {"HSE06": 4.5, "DD-r²SCAN": 4.84, "HISS": 5.01, "r²SCAN": 3.73}, "distance_between_the_minima_u½Å": {"HSE06": 1.42, "DD-r²SCAN": 1.42, "HISS": 1.41, "r²SCAN": 1.34}, "longest_move_of_an_atom_Å": {"HSE06": 0.11, "DD-r²SCAN": 0.11, "HISS": 0.11, "r²SCAN": 0.1}, "part_of_each_relaxation_energy_from_ions_beyond_the_cell_eV": 0.28, "states": [{"charge": 0, "net_spin_μB": 1, "structure_in_HSE06": "One Zr lies on a 7-fold site of Hf, with 7 O at 2.04 to 2.26 Å. One Nb lies on a 7-fold site of Hf, with 7 O at 2.00 to 2.25 Å. Those two atoms are 3.89 Å apart.", "relaxation_energy_eV": {"HSE06": 0.91, "DD-r²SCAN": 0.95, "HISS": 1.01, "r²SCAN": 0.81}, "phonon_energy_meV": {"HSE06": 52, "DD-r²SCAN": 54, "HISS": 57, "r²SCAN": 50}, "Huang_Rhys_factor": {"HSE06": 15.0, "DD-r²SCAN": 16.0, "HISS": 16.0, "r²SCAN": 14.0}}, {"charge": -1, "net_spin_μB": 2, "structure_in_HSE06": "One Zr lies on a 7-fold site of Hf, with 7 O at 1.99 to 2.28 Å. One Nb lies on a 7-fold site of Hf, with 7 O at 2.10 to 2.27 Å. Those two atoms are 3.92 Å apart.", "relaxation_energy_eV": {"HSE06": 0.88, "DD-r²SCAN": 0.94, "HISS": 1.0, "r²SCAN": 0.75}, "phonon_energy_meV": {"HSE06": 50, "DD-r²SCAN": 52, "HISS": 55, "r²SCAN": 48}, "Huang_Rhys_factor": {"HSE06": 15.0, "DD-r²SCAN": 16.0, "HISS": 17.0, "r²SCAN": 13.0}}], "electron_capture": {"reaction": "Nb_Hf–Zr_Hf(0) + e⁻ → Nb_Hf–Zr_Hf(-1)", "centre": "neutral", "energy_released_eV": {"HSE06": 1.22, "DD-r²SCAN": 1.74, "HISS": 1.56, "r²SCAN": 0.86}, "barrier_rests_on_an_extended_curve_in": "r²SCAN", "barrier_on_the_curves_eV": {"HSE06": 0.04, "HISS": 0.09, "r²SCAN": 0.01}, "Marcus's_barrier_eV": {"HSE06": 0.03, "DD-r²SCAN": 0.17, "HISS": 0.08, "r²SCAN": 0.0}, "emitted_light_eV": {"HSE06": 0.34, "DD-r²SCAN": 0.8, "HISS": 0.56, "r²SCAN": 0.11}, "its_width_at_0_K_eV": {"DD-r²SCAN": 0.56}, "absorbed_light_that_frees_the_carrier_eV": {"HSE06": 2.13, "DD-r²SCAN": 2.69, "HISS": 2.57, "r²SCAN": 1.67}, "direct_multiphonon_cross_section_at_300_K_cm²": {"HSE06": 2.7e-15, "DD-r²SCAN": 1.3e-16, "HISS": 9.2e-16, "r²SCAN": 5.1e-15}, "its_range_among_the_hybrids_in_decades": 1.3, "in_HSE06": {"coupling_eV_per_u½Å": 0.031, "coupling_taken_at": "Nb_Hf–Zr_Hf(-1)", "Sommerfeld_factor_at_300_K": 1.0, "coefficient_at_300_K_cm³_per_s": 2.5e-08, "cross_section_cm²": {"150 K": 3.4e-15, "450 K": 2.4e-15}, "its_activation_energy_near_300_K_eV": -0.01}}, "hole_capture": {"reaction": "Nb_Hf–Zr_Hf(-1) + h⁺ → Nb_Hf–Zr_Hf(0)", "centre": "attractive", "energy_released_eV": {"HSE06": 4.5, "DD-r²SCAN": 4.84, "HISS": 5.01, "r²SCAN": 3.73}, "barrier_rests_on_an_extended_curve_in": "HSE06, DD-r²SCAN, HISS and r²SCAN", "barrier_on_the_curves_eV": {"HSE06": "over 2.5", "DD-r²SCAN": "over 2.5", "HISS": "over 2.5", "r²SCAN": "over 2.5"}, "Marcus's_barrier_eV": {"HSE06": "over 2.5", "DD-r²SCAN": "over 2.5", "HISS": "over 2.5", "r²SCAN": "over 2.5"}, "emitted_light_eV": {"HSE06": 3.59, "DD-r²SCAN": 3.89, "HISS": 4.01, "r²SCAN": 2.91}, "its_width_at_0_K_eV": {"HSE06": 0.55, "DD-r²SCAN": 0.57, "HISS": 0.58, "r²SCAN": 0.53}, "absorbed_light_that_frees_the_carrier_eV": {"HSE06": 5.38, "DD-r²SCAN": 5.78, "HISS": 6.01, "r²SCAN": 4.47}, "doubts_on_the_cross_section": "In HSE06 the capture releases over three times its relaxation energy, where one vibration gives far too little, and other routes usually take over. An attractive centre often captures much faster through its hydrogen-like states.", "direct_multiphonon_cross_section_at_300_K_cm²": {"HSE06": "under 1e-24", "DD-r²SCAN": "under 1e-24", "HISS": "under 1e-24", "r²SCAN": "under 1e-24"}, "in_HSE06": {"coupling_eV_per_u½Å": 0.033, "coupling_taken_at": "Nb_Hf–Zr_Hf(0)", "Sommerfeld_factor_at_300_K": 15.0}}, "agreement_between_methods": {"the_level_lies": {"in the gap's upper half": "HSE06, DD-r²SCAN, HISS and r²SCAN"}, "the_lower_barrier_on_the_curves_is": {"the electron's": "HSE06, DD-r²SCAN, HISS and r²SCAN"}, "the_electron's_capture_is": {"inverted": "HSE06, DD-r²SCAN, HISS and r²SCAN"}, "the_hole's_capture_is": {"inverted": "HSE06, DD-r²SCAN, HISS and r²SCAN"}, "range_of_λ_among_the_hybrids_as_percent_of_its_mean": 11}, "atoms_in_HSE06": {"orbital_that_takes_the_carrier": "By Löwdin's projections at x = 0.5 and one k-point, which can make like atoms differ, it has 74% on Nb1 (mostly d), and 1% on the half of the atoms that is furthest from the defect.", "bonds_and_near_distances_that_change_most_Å_from_0_to_-1": ["O1–Nb1 1.998 → 2.123", "O1–Zr1 2.080 → 1.991", "O6–Nb1 2.140 → 2.217", "O8–Nb1 2.150 → 2.215", "O4–Nb1 2.069 → 2.133", "O3–Nb1 2.040 → 2.102"], "columns": "atom | place at x = 0, in Å from the defect's middle | move to x = 1, in Å | moments at x = 0 and 1, in μB | Bader charges likewise", "nearest_atoms": ["Zr1 | 1.44 1.28 -0.23 | -0.02 -0.01 -0.01 | 0.01 0.03 | 2.73 2.71", "Nb1 | -1.44 -1.28 0.23 | -0.05 -0.02 0.01 | 0.77 1.49 | 2.56 2.13", "O1 | -0.29 0.18 -0.52 | 0.04 0.06 -0.02 | 0.02 0.05 | -1.31 -1.33", "O2 | 0.27 2.78 0.49 | 0.02 0.04 -0.01 | 0.00 0.00 | -1.35 -1.36", "O3 | 0.23 -2.42 0.50 | 0.05 0.01 0.00 | 0.03 0.03 | -1.33 -1.34", "O4 | -0.73 -0.67 2.07 | 0.03 0.04 0.03 | 0.01 0.03 | -1.33 -1.34", "O5 | 0.70 1.94 -2.12 | 0.01 0.01 -0.03 | 0.00 0.00 | -1.35 -1.36", "O6 | -3.01 -0.20 1.20 | -0.09 0.03 0.05 | 0.02 0.04 | -1.38 -1.40", "O7 | 2.10 -0.20 1.18 | 0.02 0.01 0.00 | 0.00 0.00 | -1.41 -1.41", "O8 | -2.06 -2.77 -1.20 | -0.05 -0.05 -0.06 | 0.02 0.04 | -1.39 -1.40", "O9 | 3.01 2.40 -1.21 | 0.01 0.01 -0.01 | 0.00 0.00 | -1.40 -1.41", "O10 | -2.57 -0.27 -1.41 | -0.05 0.02 -0.02 | 0.01 0.03 | -1.38 -1.40", "O11 | 2.58 2.32 1.41 | 0.01 0.01 0.01 | 0.00 0.00 | -1.40 -1.41", "O12 | -2.52 -2.85 1.42 | -0.03 -0.04 0.00 | 0.01 0.03 | -1.39 -1.40"]}, "curves_in_HSE06": {"columns": "x | Q in u½Å | the cell's energy in eV above its own minimum, of Nb_Hf–Zr_Hf(0) | of Nb_Hf–Zr_Hf(-1). Brackets mark a point that the curve leaves out, as one charge's electrons are changing their state there or before it, and a dash one that wasn't obtained.", "points": ["-1.91 | -2.70 | 2.589 | –", "-1.42 | -2.00 | 1.407 | –", "-0.94 | -1.33 | 0.608 | (1.908)", "-0.46 | -0.66 | 0.146 | 1.236", "0.00 | 0.00 | 0.000 | 0.597", "0.25 | 0.35 | 0.041 | 0.338", "0.50 | 0.71 | 0.161 | 0.151", "0.75 | 1.06 | 0.357 | 0.038", "1.00 | 1.42 | 0.628 | 0.000", "1.48 | 2.10 | 1.346 | 0.140", "2.00 | 2.83 | (2.384) | 0.599", "2.53 | 3.58 | – | 1.398", "3.08 | 4.37 | – | 2.599"]}, "host_crystal": {"primitive_cell_Å": ["5.1136 0.0000 -0.0068", "0.0000 5.1816 0.0000", "-0.8647 0.0000 5.2237"], "supercell_matrix": [[-1, 2, -1], [1, 2, 1], [2, -1, -1]], "nearest_image_Å": 12.4, "means_over_directions_in_r²SCAN": {"optical_permittivity": 4.55, "static_permittivity": 17.6, "mean_longitudinal_optical_phonon_meV": 83}, "masses_of_one_band_and_valley_in_HSE06": {"electron": {"density_of_states": 1.6, "harmonic_mean": 1.3}, "hole": {"density_of_states": 3.1, "harmonic_mean": 2.7}}}, "run_times": ["HSE06 relaxation and search for lower electronic states in our DFT code, 3 runs (144 atoms): 53 to 54 s each on one H100.", "HSE06 in our DFT code: both charges' relaxations, the points of both curves, and the searches for lower electronic states (144 atoms): 336 s on one H100.", "HSE06 relaxation of the perfect supercell, and band edges in the primitive cell, in our DFT code (144 atoms): 19 s on one H200.", "HSE06 electron–phonon couplings with the band edges in our DFT code (144 atoms): 247 s on one H100.", "DD-r²SCAN in our DFT code: both charges' relaxations, the points of both curves, and the searches for lower electronic states (144 atoms): 452 s on one H100.", "DD-r²SCAN relaxation of the perfect supercell, and band edges in the primitive cell, in our DFT code (144 atoms): 17 s on one H200.", "HISS in our DFT code: both charges' relaxations, the points of both curves, and the searches for lower electronic states (144 atoms): 518 s on one H100.", "HISS relaxation of the perfect supercell, and band edges in the primitive cell, in our DFT code (144 atoms): 49 s on one H200.", "r²SCAN in our DFT code: both charges' relaxations, the points of both curves, and the searches for lower electronic states (144 atoms): 1,716 s on 32 vCPUs (AMD EPYC 9755).", "r²SCAN relaxation of the perfect supercell, and band edges in the primitive cell, in our DFT code (144 atoms): 20 s on 32 vCPUs (AMD EPYC)."]}